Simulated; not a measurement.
{"formula": "Zr2MnIr3", "space_group": "R-3m", "property": "magnetic moments under pressure", "method": {"name": "r²SCAN, from cells of slightly less and more volume with the shape and atoms relaxed, at 0 K", "program": "dft", "known_error": "In our tests of r²SCAN on three strongly magnetic metals, the net moment's fall with pressure was within 12% of the measured one in two of them, but three times too small in YFe₂, and in 29 crystals whose d ln m/d ln V was 1 or more, another meta-GGA found no magnetic order in half, and typically differed by a factor of two in the rest."}, "notes": ["The values leave out spin–orbit coupling.", "The remaining notes are on the crystal's structure and ground state.", "r²SCAN can give a metal moments that are too large, or that the real one lacks, and can choose the wrong order."], "structure": {"cell": {"a": 5.335, "c": 12.042}, "sites": [["Zr", "6c", 0, 0, 0.3726], ["Mn", "3a", 0, 0, 0], ["Ir", "9d", 0.5, 0, 0.5]], "relaxed_in": "r²SCAN", "starting_structure": "a guess, made by putting other elements into another crystal's structure, and relaxing or resizing it with learned potentials"}, "values": {"log_moment_slope_with_log_volume": 1.0, "hydrostatic_bulk_modulus_GPa": 220}, "ground_state": {"method": "r²SCAN", "program": "dft", "energy_above_hull_meV_per_atom": 46, "magnetic_order": "antiferromagnetic"}, "notes_on_the_results": {"notes": ["With 2% less and more volume (steps of 0.02 in ln V), and the shape and atoms relaxed, in the same magnetic order, the pressure changes by +4.60 and −4.20 GPa, which is a bulk modulus of 220 GPa. Each 1% of volume changes a by 0.34% and c by 0.32%.", "The integral of the spin density's size, which is 0.69 μB per atom, changes by −2.04% when squeezed and by +1.96% when stretched, so d ln m/d ln V is 1.00."]}, "run_times": {"this_property": ["r²SCAN relaxation in a fixed cell, 7 runs (12 atoms, 500 k-points, spin-polarised): from 46 s (2 steps) to 65 s (3 steps) on 16 vCPUs (AMD EPYC), summing to 6.4 min."]}}